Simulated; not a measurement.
{"formula": "RbPu(CO3)2", "space_group": "C2/c", "property": "Bader charges", "method": {"name": "r²SCAN+U (U = 1 eV on Pu), with Bader's analysis of the density", "program": "our DFT code", "known_error": "In our tests on over 100 crystals, our DFT code's and VASP's mean charges of an element differed by 0.01 e in the median, and by about 0.3 e at most, in perchlorates, where our DFT code's match a calculation with all the electrons."}, "notes": ["A Bader charge is not an oxidation state: in a salt it's usually smaller, and in an alloy it also counts how the atoms share the space.", "Our own script averages the atoms' charges, and gives any maximum of the density on a bond between two like atoms of a non-metal or metalloid to those atoms.", "The values leave out spin–orbit coupling.", "The remaining notes are on the crystal's structure and ground state.", "With spin–orbit coupling a gap in r²SCAN+U is usually too narrow, so it needn't be nearer the real one than the gap without.", "r²SCAN+U can choose the wrong magnetic order, or give one to a crystal that really has none."], "caution": "The crystal's structure or ground state is in some doubt; see the notes after the results.", "values": {"mean_charges_e": {"Rb": 0.9, "Pu": 2.28, "C": 2.36, "O": -1.32}, "mean_basin_volumes_Å3": {"Rb": 25.6, "Pu": 18.2, "C": 3.2, "O": 15.9}}, "structure": {"cell": {"a": 8.889, "b": 9.793, "c": 7.156, "beta": 111.04}, "sites": [["Rb", "4e", 0, 0.1184, 0.25], ["Pu", "4e", 0, 0.6063, 0.25], ["C", "8f", 0.2264, 0.3818, 0.2547], ["O", "8f", 0.0867, 0.3823, 0.1094], ["O", "8f", 0.1752, 0.2162, 0.7241], ["O", "8f", 0.2419, 0.0175, 0.6226]], "relaxed_in": "r²SCAN+U (U = 1 eV on Pu)", "starting_structure": "a calculated one from the Alexandria database"}, "ground_state": {"method": "r²SCAN+U", "program": "our DFT code", "energy_above_hull_meV_per_atom": 0, "magnetic_order": "antiferromagnetic"}, "notes_on_the_results": {"notes": ["The remaining notes are on the crystal's structure and ground state.", "The ground state's moments on plutonium are the spins alone, without the orbital moments that spin–orbit coupling brings. The real moments on plutonium, and their order, may be quite different, or they may vanish.", "The ground state's band edges weren't searched for again with spin–orbit coupling, so its gap with that may be too wide."]}, "run_times": {"this_property": ["Our DFT code, r²SCAN+U single point with Bader charges (40 atoms, 72 k-points, spin-polarised): 85 s on 16 vCPUs (Intel Xeon)."]}}